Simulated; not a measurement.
{"formula": "NaLi6SbO6", "space_group": "R-3m", "property": "relaxed structure and formation energy", "method": {"name": "r²SCAN", "program": "dft", "known_error": "On oxides and halides in our tests, it missed measured formation enthalpies by 0.07 eV per atom and volumes by 1% on average. Its competing phases and elements may have used any of our builds. Put on one zero, their energies agreed within 0.13 meV per atom in nine of ten, but about one magnetic run in fifty ended in another state."}, "notes": ["A learned potential took the relaxation's first steps, and DFT finished it. No distortion of lower symmetry was looked for, except any that an order of spins or orbitals brings, so the crystal may be unstable against one.", "The values with spin–orbit coupling rest on a further run, with no atom moved. All the others leave it out.", "The hull is built from a list of measured and predicted phases of these elements, in the same method. Most of those were relaxed by a learned potential and then loosely by DFT, which in a few left the potential's cell as it was.", "The formation energy is relative to bcc Na, bcc Li, rhombohedral Sb and O₂ molecules.", "Our list of phases has no other structure of this formula, so none was compared.", "The gap in r²SCAN is typically 20 to 30% too narrow, by our tests."], "values": {"formation_energy_eV_per_atom": -1.985, "energy_above_hull_meV_per_atom": 0, "cohesive_energy_eV_per_atom": 4.14, "band_gap_eV": 3.68, "gap_is_direct": true, "least_direct_gap_eV": 3.68, "density_g_per_cm3": 3.43, "volume_Å3_per_atom": 9.76, "magnetic_order": "none", "formation_energy_with_spin_orbit_eV_per_atom": -1.982, "band_gap_with_spin_orbit_eV": 3.68, "least_direct_gap_with_spin_orbit_eV": 3.68, "dimensions_of_bonding": 3, "is_polar": false, "nearest_neighbours_Å": {"Li–O": 1.91, "Sb–O": 2.01, "Na–Li": 2.93}, "neighbours": {"Na": "12 Li at 2.93 Å and 12 O (6 at 2.94 and 6 at 3.06 Å)", "Li": "4 O (2 at 1.91 and 2 at 1.95 Å), 5 Li (2 at 2.36, 1 at 2.55 and 2 at 2.82 Å), 1 Sb at 2.82 Å and 2 Na at 2.93 Å", "Sb": "6 O at 2.01 Å [SbO₆ octahedron]", "O": "4 Li (2 at 1.91 and 2 at 1.95 Å), 1 Sb at 2.01 Å and 2 Na at 2.94 and 3.06 Å"}, "shortest_distances_of_other_pairs_Å": {"Na–Sb": 3.53}, "lowest_mixture_of_other_formulas": [{"formula": "Li5SbO5", "space_group": "C2/m", "share_of_atoms": 0.524, "formation_energy_eV_per_atom": -2.038, "structure_is_from": "the Materials Project"}, {"formula": "Li2O", "space_group": "Fm-3m", "share_of_atoms": 0.286, "formation_energy_eV_per_atom": -1.982, "structure_is_from": "the Materials Project"}, {"formula": "Na3SbO4", "space_group": "P2/c", "share_of_atoms": 0.191, "formation_energy_eV_per_atom": -1.829, "structure_is_from": "the Materials Project"}], "energy_above_that_mixture_meV_per_atom": -2}, "structure": {"cell": {"a": 8.192, "c": 7.054}, "sites": [["Na", "3a", 0, 0, 0], ["Li", "18g", 0.3441, 0, 0.5], ["Sb", "3b", 0, 0, 0.5], ["O", "18h", 0.1179, 0.8821, 0.6574]], "relaxed_in": "r²SCAN", "before_relaxation": {"source": "a calculated one, made by putting other elements into a structure from the Materials Project or the Crystallography Open Database and relaxing it with the learned potential PET-OMat", "space_group": "R-3m", "cell": {"a": 8.301, "c": 7.143}, "sites": [["Na", "3a", 0, 0, 0], ["Li", "18g", 0.3433, 0, 0.5], ["Sb", "3b", 0, 0, 0.5], ["O", "18h", 0.1184, 0.8816, 0.657]]}}, "notes_on_the_results": {"notes": ["Through its 12 O, Na shares faces with 12 Li and 2 Sb, edges with 6 Na, and corners with 12 Li and 6 Sb. Through its 4 O, Li shares faces with 2 Na, edges with 3 Li and 1 Sb, and corners with 2 Na, 6 Li (Li–O–Li 92 to 135°) and 2 Sb. Through its 6 O, Sb shares faces with 2 Na, edges with 6 Li, and corners with 6 Na and 12 Li.", "The relaxed crystal is itself among the listed phases, one built by analogy with a form of KLi₆SbO₆.", "No moments survive from a start with parallel spins.", "The band gap is direct, at Γ."]}, "run_times": {"relaxation_and_ground_state": ["The learned potential PET-MAD, first guess at the structure, which DFT may not use (14 atoms): 13 s on 4 vCPUs (AMD EPYC).", "r²SCAN single point, 3 runs (14 atoms): from 9 s (54 k-points) to 19 s (7×7×7 k-mesh) on 4 vCPUs (Intel Xeon), summing to 39 s.", "r²SCAN relaxation (14 atoms, 80 k-points, 6 steps): 23 s on 4 vCPUs (Intel Xeon).", "r²SCAN single point with band energies, 2 runs (14 atoms, 80 k-points): 10 s (bands at 3 k-points) and 17 s (bands at 64 k-points) on 4 vCPUs (Intel Xeon).", "r²SCAN+SOC single point with band energies (14 atoms, 54 k-points, bands at 8 k-points): 20 s on 4 vCPUs (Intel Xeon).", "Together these used 8.1 vCPU-minutes."]}}